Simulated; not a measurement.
{"formula": "Ge2VBr6", "space_group": "C2/m", "property": "effective masses", "method": {"name": "r²SCAN+U+rVV10 without spin–orbit coupling or phonons, as the bare bands' conductivity masses, averaged over each edge's carriers at 300 K", "program": "The DFT code and BoltzTraP2 26.3.1", "known_error": "We have no test on magnets, whose masses depend strongly on the functional and the U."}, "notes": ["A carrier's mass is the harmonic mean over directions.", "The distance to the next band is the least at one k-point, among the states within 0.1 eV of the edge.", "A density-of-states mass is that of one band with both spins which would hold as many carriers.", "The moments are held in their order, which a real crystal may have lost at 300 K. Another order, even of nearly the same energy, can halve or double a heavy mass.", "These masses can depend strongly on the U, and with the same U two codes differed by a quarter in one of our tests. Real carriers in such a crystal may hop as small polarons, which are left out.", "Coordinates of k are in the reciprocal axes of the conventional cell.", "The remaining notes are on the crystal's structure and ground state.", "In our tests on five chlorides and bromides, the gap in r²SCAN with a U was up to 1.5 eV too narrow.", "r²SCAN+U+rVV10 can choose the wrong magnetic order, or give one to a crystal that really has none."], "caution": "The crystal's structure or ground state is in some doubt; see the notes after the results.", "structure": {"cell": {"a": 16.924, "b": 3.919, "c": 7.811, "beta": 101.68}, "sites": [["Ge", "4i", 0.334, 0, 0.6718], ["V", "2a", 0, 0, 0], ["Br", "4i", 0.1596, 0, 0.0664], ["Br", "4i", 0.1587, 0, 0.5764], ["Br", "4i", 0.499, 0, 0.7663]], "relaxed_in": "r²SCAN+U+rVV10 (U = 1 eV on V)", "starting_structure": "a calculated one from the Alexandria database"}, "values": {"electron_mass_mₑ": 0.64, "electron_masses_by_direction_mₑ": {"along b": 0.36, "at 28° from [101]": 0.59, "at 13° from [10−1]": 4.9}, "electron_mass_within_layers_mₑ": 0.45, "electron_density_of_states_mass_mₑ": 0.76, "effective_density_of_conduction_states_at_300_K_per_cm3": 1.7e+19, "conduction_bottom_at": "zone-boundary point k = (1, 0, −0.5)", "distance_to_the_next_conduction_band_of_its_spin_eV": 0.25, "distance_to_the_conduction_bottom_of_the_other_spin_eV": 0.03, "hole_mass_mₑ": 1.5, "hole_masses_by_direction_mₑ": {"at 28° from [101]": 1.0, "at 13° from [10−1]": 1.8, "along b": 2.3}, "hole_mass_within_layers_mₑ": 1.4, "hole_density_of_states_mass_mₑ": 0.98, "effective_density_of_valence_states_at_300_K_per_cm3": 2.4e+19, "valence_top_at": "zone-boundary point k = (1, 0, −0.5)", "distance_to_the_next_valence_band_of_its_spin_eV": 0.4, "distance_to_the_valence_top_of_the_other_spin_eV": 0.78}, "ground_state": {"method": "r²SCAN+U+rVV10", "program": "dft", "energy_above_hull_meV_per_atom": 17, "magnetic_order": "ferromagnetic", "kind_of_order_is_decided_in_this_method": false}, "notes_on_the_results": {"notes": ["The remaining notes are on the crystal's structure and ground state.", "The magnetic order is undecided, since the lowest states are too close to rank with confidence.", "The gap depends on the order: in r²SCAN+U+rVV10 and on the same k-points, another state, with opposed spins and no net moment, has a gap that is 0.32 eV wider."]}, "run_times": {"this_property": ["r²SCAN+U+rVV10 single point with band energies, 5 runs (9 atoms, 192 k-points, spin-polarised): from 14 s to 42 s (both of those: bands at 320 k-points) on 16 vCPUs, summing to 2.3 min.", "BoltzTraP2, band interpolation and Boltzmann transport (9 atoms, 6 bands, 572 irreducible k-points): 5 s on 4 vCPUs (AMD EPYC).", "Together these used 37 vCPU-minutes."]}}